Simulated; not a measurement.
{"formula": "TiV12Mo6", "space_group": "P-1", "property": "orbital make-up of the electronic states", "method": {"name": "r²SCAN, with Löwdin's projections of the states", "program": "our DFT code", "known_error": "In our tests on 61 crystals, our DFT code and VASP agreed within 0.05 eV on a centre and 1 point on a share nine times in ten, but another choice of orbitals often changes a share by 10 to 60% of itself, and typically moves a centre by 0.1 eV, or by 0.3 for an early metal's d and 0.7 for a metal's p."}, "notes": ["Our DFT code projects the states on free atoms' orbitals, made orthogonal by Löwdin's method, and our own script averages over energy, so counts and shares are approximate.", "A shell's centre is the mean energy of the middle 80% of its filled states, over all its element's atoms, and its marks are the means around their 10% and 90% points. Its count includes its share of the bonds, so a formally empty shell has one too.", "Energies are from the Fermi level, and states are counted down to −17 eV. A shell may have gaps between its marks, so its centre is a mean and needn't be a level. Weight in a distant band can pull a mark far out, and the centre too.", "Densities of states are of both spins, and are converged to about 5%, except beside narrow peaks and in dips. Those at the Fermi level are averaged over about 0.1 eV, so beside a steep edge they take in its tail.", "The rest of the states lies in shells that aren't named, such as most elements' outer s, or in no orbital, as between the atoms. Most metals' empty p shells aren't projected on, so their neighbours' counts and shares take in part of that weight."], "caution": "The crystal's structure or ground state is in some doubt; see the notes after the results.", "structure": {"cell": {"a": 5.078, "b": 6.766, "c": 7.929, "alpha": 84.52, "beta": 86.9, "gamma": 82.73}, "sites": [["Ti", "1a", 0, 0, 0], ["V", "2i", 0.0513, 0.3185, 0.7856], ["V", "2i", 0.1643, 0.9442, 0.3658], ["V", "2i", 0.2581, 0.58, 0.9509], ["V", "2i", 0.3221, 0.897, 0.7341], ["V", "2i", 0.4271, 0.525, 0.3127], ["V", "2i", 0.4853, 0.8349, 0.1008], ["Mo", "2i", 0.1033, 0.6358, 0.581], ["Mo", "2i", 0.2155, 0.2649, 0.1551], ["Mo", "2i", 0.3671, 0.2094, 0.5307]], "relaxed_in": "r²SCAN", "starting_structure": "a calculated one from the Alexandria database"}, "values": {"filled_shells": {"Ti 3d": {"electrons_per_atom": 2.9, "centre_eV": -1.43, "lower_mark_eV": -3.2, "upper_mark_eV": -0.3}, "V 3d": {"electrons_per_atom": 3.9, "centre_eV": -1.43, "lower_mark_eV": -3.2, "upper_mark_eV": -0.3}, "Mo 4d": {"electrons_per_atom": 5.4, "centre_eV": -2.25, "lower_mark_eV": -3.8, "upper_mark_eV": -0.7}}, "states_at_the_fermi_level_per_eV_per_atom": 1.05, "mean_states_per_eV_per_atom_in_ranges_from_the_fermi_level": {"−1.5 to 0 eV": 1.49, "−0.3 to 0 eV": 1.3, "0 to 0.3 eV": 0.94, "0 to 1.5 eV": 0.69}, "shares_at_the_fermi_level_percent": {"V 3d": 68, "Mo 4d": 14, "Ti 3d": 5, "the rest": 14}, "states_at_the_fermi_level_per_eV_per_atom_of_its_element": {"Ti 3d": 0.92, "V 3d": 1.12, "Mo 4d": 0.47}}, "ground_state": {"method": "r²SCAN", "program": "our DFT code", "energy_above_hull_meV_per_atom": 26, "magnetic_order": "ferromagnetic"}, "notes_on_the_results": {"notes": ["Within 1.5 eV of the Fermi level the density of states, per eV and atom and averaged over about 0.1 eV, is highest (1.69) at −0.65 eV. It stays above half of that from −2.23 to +0.23 eV, which reaches beyond those 1.5 eV. Within 1.5 eV of the Fermi level it is lowest (0.52) at +0.80 eV.", "The remaining notes are on the crystal's structure and ground state.", "DFT often gives a metal weak moments that the real one lacks, so this one's may not be real."]}, "run_times": {"this_property": ["Our DFT code, r²SCAN single point with density of states (19 atoms, 210 k-points, 1,170-point k-mesh for the density of states, spin-polarised): 6.7 min on 16 vCPUs (AMD EPYC)."]}}